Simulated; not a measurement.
{"formula": "C28H22N2O18Sm2", "space_group": "P-1", "property": "refractive index and optical absorption", "method": {"name": "r²SCAN+rVV10 by independent particles, moved to HSE06's gap, without excitons, local fields, phonons or spin–orbit coupling", "program": "our DFT code", "known_error": "We have no test with 4f electrons held in the core, and in our tests on 54 other crystals with direct gaps over 1.2 eV, it missed the refractive index measured below the gap by 3% on average."}, "notes": ["Local fields, which are strong in a molecule or a molecular ion, would lower the index most along its bonds, and can halve the birefringence, though they hardly changed a carbonate's. The 4f electrons of Sm are held in the core, so every transition from or to them is missing, and the real crystal can absorb light below these onsets.", "Coordinates of k are in the reciprocal axes of the conventional cell.", "The remaining notes are on the crystal's structure and ground state.", "Sm is calculated as trivalent, with its 4f electrons held in the core, so their moment and levels are left out. Its PAW file is pslibrary's, regenerated with an added f projector that was set by agreement with VASP.", "Sm's empty 4f level may really lie below the conduction band, and narrow the gap.", "The gap in r²SCAN+rVV10 is usually too narrow, unless a real 4f level lies inside it."], "values": {"refractive_index_at_long_wavelengths": 1.81, "electronic_permittivity": 3.27, "refractive_index_at_589_nm": 1.86, "refractive_index_at_589_nm_by_polarisation": {"at 18° from b": 1.67, "at 42° from a": 1.83, "at 50° from c": 2.07}, "birefringence_at_long_wavelengths": 0.332, "birefringence_at_589_nm": 0.402, "abbe_number": 18, "onset_of_direct_absorption_at_1_per_μm_eV": 4.1, "onset_above_band_gap_eV": 0.04, "onset_of_direct_absorption_at_10_per_μm_eV": 4.11, "direct_absorption_at_589_nm_per_μm": 0, "efficiency_of_an_ideal_solar_cell_0.5_μm_thick_by_direct_absorption_percent": 0.0}, "structure": {"cell": {"a": 7.218, "b": 8.42, "c": 11.875, "alpha": 74.45, "beta": 87.19, "gamma": 85.75}, "sites": [["N", "2i", 0.0102, 0.2074, 0.0659], ["H", "2i", 0.0885, 0.1143, 0.5622], ["H", "2i", 0.062, 0.1008, 0.3551], ["H", "2i", 0.1059, 0.3753, 0.8492], ["H", "2i", 0.0941, 0.305, 0.5313], ["H", "2i", 0.1387, 0.7251, 0.7969], ["H", "2i", 0.1827, 0.1319, 0.9399], ["H", "2i", 0.2072, 0.1582, 0.7176], ["H", "2i", 0.3635, 0.7515, 0.9133], ["H", "2i", 0.3937, 0.9537, 0.0837], ["H", "2i", 0.4152, 0.1343, 0.7429], ["H", "2i", 0.4283, 0.385, 0.9261], ["Sm", "2i", 0.3007, 0.6888, 0.496], ["C", "2i", 0.0217, 0.8007, 0.8186], ["C", "2i", 0.0424, 0.6273, 0.1324], ["C", "2i", 0.073, 0.4833, 0.3416], ["C", "2i", 0.0903, 0.1015, 0.2648], ["C", "2i", 0.1145, 0.7014, 0.0218], ["C", "2i", 0.1618, 0.1215, 0.0326], ["C", "2i", 0.1603, 0.5584, 0.2243], ["C", "2i", 0.2401, 0.9983, 0.235], ["C", "2i", 0.2774, 0.0229, 0.1128], ["C", "2i", 0.3058, 0.6946, -0.0004], ["C", "2i", 0.3535, 0.5572, 0.2048], ["C", "2i", 0.4066, 0.0429, 0.5148], ["C", "2i", 0.4228, 0.62, 0.0911], ["C", "2i", 0.4885, 0.4799, 0.3], ["O", "2i", 0.0178, 0.2132, 0.5733], ["O", "2i", 0.0844, 0.5714, 0.655], ["O", "2i", 0.164, 0.478, 0.4311], ["O", "2i", 0.2652, 0.9584, 0.5345], ["O", "2i", 0.2924, 0.1203, 0.7811], ["O", "2i", 0.335, 0.89, 0.3094], ["O", "2i", 0.4071, 0.1898, 0.517], ["O", "2i", 0.4284, 0.6546, 0.7011], ["O", "2i", 0.4819, 0.4464, 0.6218]], "relaxed_in": "r²SCAN+rVV10", "starting_structure": "a measured one from the Crystallography Open Database"}, "ground_state": {"method": "r²SCAN+rVV10", "program": "our DFT code", "energy_above_hull_meV_per_atom": 171, "magnetic_order_without_4f_moments": "none"}, "notes_on_the_results": {"notes": ["Every transition is moved up by 0.75 eV, which makes the least direct gap 4.10 eV, as in HSE06. The band gap in HSE06 is 4.06 eV, and without phonons nothing is absorbed between the two.", "The transition across r²SCAN+rVV10's least direct gap, at the zone-boundary point k = (0.5, 0.5, 0), is forbidden or nearly so: its Kane energy 2|p|²/m is under 0.01 eV. The first transition at that point whose mean Kane energy is 1 eV or more lies 0.17 eV higher. But absorption is strong just above that gap, so the transition across the least direct gap doesn't describe the edge.", "Some polarisation reaches 1 per μm at 4.10 eV, and at 4.57 eV all of them do, a spread of 0.47 eV. The first polarisation lies at 35° from a and the last at 29° from b, 84° apart.", "Up to 11 eV, the mean ε₂, smoothed by 0.1 eV, has peaks of 4.4 at 4.4 eV, 2.5 at 5.4 eV, 2.4 at 6.1 eV and 1.8 at 9.5 eV.", "The onsets share the error of HSE06's gap. In our tests on crystals other than halides to which it gave 4 to 6 eV, HSE06 missed 14 measured band gaps by 0.4 eV on average, nearly always too narrow, and 28 edges of absorption by as much, either way."]}, "run_times": {"this_property": ["Our DFT code, HSE06 single point with band energies (72 atoms, 12 k-points, bands at 8 k-points): 6.5 min on 32 vCPUs (AMD EPYC).", "Our DFT code, r²SCAN+rVV10 single point with independent-particle optics (72 atoms, 24 k-points, 317 bands, k·p interpolation between the k-points): 68 s on 16 vCPUs (AMD EPYC).", "Our DFT code, r²SCAN+rVV10 single point with independent-particle optics (72 atoms, 24 k-points, 1 k-point for the optics, 110 empty bands): 68 s on 16 vCPUs (AMD EPYC).", "Together these used 4.1 vCPU-hours."]}}